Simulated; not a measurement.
{"formula": "VCrB3", "space_group": "Cmcm", "property": "altermagnetism and spin splitting", "method": {"name": "r²SCAN", "program": "dft", "known_error": "Its classing of a given order agreed with a second analysis for all 137 antiferromagnets in our tests, so it is as sure as the calculated order and structure."}, "notes": ["The remaining notes are on the crystal's structure and ground state.", "r²SCAN puts the magnetic metals Cr, Fe and Co too low in energy beside many of their compounds, so one that has been made can seem unstable, most of all where that element is among its competing phases.", "r²SCAN can give a metal moments that are too large, or that the real one lacks, and can choose the wrong order."], "values": {"is_altermagnet": false, "largest_spin_moment_within_a_sphere_μB": 1.67}, "structure": {"cell": {"a": 3.053, "b": 18.215, "c": 2.952}, "sites": [["V", "4c", 0, 0.2045, 0.25], ["Cr", "4c", 0, 0.9283, 0.25], ["B", "4c", 0, 0.3311, 0.25], ["B", "4c", 0, 0.5235, 0.25], ["B", "4c", 0, 0.617, 0.25]], "relaxed_in": "r²SCAN", "starting_structure": "a calculated one from the Alexandria database"}, "ground_state": {"method": "r²SCAN", "program": "dft", "energy_above_hull_meV_per_atom": 61, "magnetic_order": "antiferromagnetic"}, "notes_on_the_results": {"notes": ["In the calculated order, spins are opposed in all of the Cr–Cr pairs at 2.95 Å and in half at 3.00 Å. The real crystal's pattern can be another.", "It isn't an altermagnet, since a translation takes one spin's atoms to the other's, which makes the two spins' bands the same at every k-point. None of the orders that were searched is one.", "The remaining notes are on the crystal's structure and ground state.", "The crystal lies 61 meV per atom above another structure of this formula, one from Alexandria in space group Cmcm too but with its atoms arranged differently."]}}